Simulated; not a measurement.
{"formula": "Sc5PdAl4", "space_group": "P4/mmm", "property": "optical response and colour of a metal", "method": {"name": "r²SCAN", "program": "dft", "known_error": "In our tests on 21 metals, its reflectance near 633 nm missed the measured one by 4 percentage points in the median, but by 19 to 28 in copper, TiN and AuAl₂, and in an earlier test by 38 in VN."}, "notes": ["The spectrum is that of independent particles, without local fields or spin–orbit coupling. The free electrons' damping isn't calculated, but taken as 0.1 eV. The transitions between bands are smeared by 0.1 eV, and their lifetimes, which would smooth peaks and dips, are left out.", "A reflectance is a flat surface's at normal incidence, and the colour is that of its mirror reflection in daylight. They and ε are means over polarisations. The film is free-standing and has that mean ε, and the sunlight is AM1.5G. The sphere is far smaller than the wavelength, and a value for a range is a mean over photon energy.", "The lowest plasmon is taken as the first energy at which ε₁ rises through zero with an ε₂ under 2, or under 5 if that zero is sharp. The strongest peak of energy loss can lie far higher. Over 8 eV ε₁ often grazes zero, so the plasmon can be many eV wide, and another zero could have counted. Its energy hasn't been tested against measurement."], "structure": {"cell": {"a": 3.369, "c": 16.683}, "sites": [["Sc", "1a", 0, 0, 0], ["Sc", "2g", 0, 0, 0.202], ["Sc", "2g", 0, 0, 0.4056], ["Pd", "1d", 0.5, 0.5, 0.5], ["Al", "2h", 0.5, 0.5, 0.1009], ["Al", "2h", 0.5, 0.5, 0.3032]], "relaxed_in": "r²SCAN", "starting_structure": "a calculated one from the Alexandria database"}, "values": {"unscreened_plasma_energy_of_free_electrons_eV": 3.28, "least_unscreened_plasma_energy_over_polarisations_eV": 2.37, "polarisation_of_plasmon_and_onset": "across c", "lowest_plasmon_eV": 14.01, "interband_onset_eV": null, "reflectance_percent": {"450 nm": 53, "550 nm": 57, "633 nm": 59, "650 nm": 59}, "permittivity_at_633_nm": {"ε1": -2.1, "ε2": 26}, "interband_ε2": {"0.5 eV": 25, "0.75 eV": 29, "1 eV": 26, "1.25 eV": 29, "1.5 eV": 31, "2 eV": 25, "3 eV": 12, "5 eV": 7.9}, "plasmonic_quality_−ε1/ε2_at_633_nm": 0.08, "colour_CIELAB": {"L*": 81, "a*": 0, "b*": 4, "C*": 4}, "sunlight_absorbed_by_an_opaque_piece_percent": 43, "daylight_through_a_10_nm_film_percent": 21, "width_of_hyperbolic_range_eV": 0.0, "absorption_of_a_small_sphere_in_water_um2_per_um3": {"400 to 700 nm": 16, "700 to 1350 nm": 4.2}, "mean_interband_ε2_from_800_to_2500_nm": 28}, "ground_state": {"method": "r²SCAN", "program": "dft", "energy_above_hull_meV_per_atom": 19, "magnetic_order": "none"}, "notes_on_the_results": {"notes": ["The free electrons' plasma energy is 3.28 eV (3.7 across c and 2.4 along c). The plasmon is given for light polarised across c, where the crystal conducts best. That polarisation's ε₁ first rises through zero at 0.61 eV, but with an ε₂ of 27 that is too damped to count as a plasmon. The lowest zero that is sharp, or has little loss, is the plasmon at 14.01 eV.", "Up to 8 eV, the mean ε₂ of the transitions between bands has local peaks of 31 at 1.5 eV and 9.6 at 6.1 eV. For light polarised across c, the ε₂ of the transitions between bands is already over 1 at 0.3 eV, the lowest energy that is looked at, so no onset is given. A clear window, in which it stays under 1 just above the plasmon, is looked for only where the plasmon lies under 5 eV.", "At 633 nm, depending on the polarisation, it reflects 58% across c and 61% along c, a contrast of 3 points.", "The absorption of a small sphere of it in water has no strong, clear peak between 0.5 and 5 eV, but rises to 61 μm² per μm³ by 5 eV. The sphere's plasmon needs ε₁ near −3.5 and a small ε₂.", "From 1.76 eV to 1.92 eV, ε₁ is negative for one polarisation and positive for another, and that is the widest of several such stretches. But to count as hyperbolic it has to be larger in size than ε₂ in both, and no such range is 0.05 eV wide. Within that stretch it comes nearest at 1.83 eV, where ε is 2.0 + 27i across c and −2.3 + 30i along c."]}, "run_times": {"this_property": ["r²SCAN single point with independent-particle optics (10 atoms, 324 k-points, 162-point k-mesh for the optics, 132 bands, k·p interpolation between the k-points): 66 s on 4 vCPUs (AMD EPYC)."]}}